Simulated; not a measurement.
{"formula": "YNi2B2C", "space_group": "I4/mmm", "property": "the elastic constants, and the bulk, shear and Young's moduli, in a hybrid", "method": {"name": "small strains in a hybrid, starting from the crystal as relaxed in HSEsol", "program": "dft", "run_in": "HSEsol", "as_run": ["The DFT code strained the relaxed crystal in HSEsol. Its stresses are corrected for a coarse k-mesh by runs of r²SCAN. r²SCAN has next to no gap there, so a second coarse mesh checks that correction."], "in_general": "The crystal is strained slightly along each independent direction, in the hybrid that relaxed it and its own magnetic order. Each cell's atoms are relaxed on a coarse k-mesh, and r²SCAN's change of stress on a fine one corrects for that, except in a magnetic or correlated insulator, or where a strain nearly closes r²SCAN's gap. The moduli are Hill's means at 0 K. The DFT code relaxes the crystal and each strained cell's atoms, and gives the stresses. Our own scripts combine them and fit the constants."}, "structure": {"cell": {"a": 3.519, "c": 10.092}, "sites": [["Y", "2a", 0, 0, 0], ["Ni", "4d", 0, 0.5, 0.25], ["B", "4e", 0, 0, 0.3524], ["C", "2b", 0, 0, 0.5]], "relaxed_in": "HSEsol", "starting_structure": "a calculated one from the Materials Project"}, "values": {"bulk_modulus_in_GPa": 206, "shear_modulus_in_GPa": 79, "Young's_modulus_in_GPa": 211}, "notes_on_the_results": {"notes": ["The DFT code strained the relaxed crystal in HSEsol. Its stresses are corrected for a coarse k-mesh by runs of r²SCAN. r²SCAN has next to no gap there, so a second coarse mesh checks that correction.", "Elastic constants in GPa (atoms relaxed under strains of about 2%, x along a and y in the plane of a and b): C₁₁ = 315, C₁₂ = 145, C₁₃ = 166, C₃₃ = 270, C₄₄ = 70.2, C₆₆ = 132.", "A polycrystal, by Hill's mean: bulk modulus 206 GPa, shear modulus 79.2 GPa, Young's modulus 211 GPa, Poisson's ratio 0.33.", "With 432 k-points on the coarse mesh in place of 243, the bulk and shear moduli are 206 and 78.0 GPa, and single strains' stiffnesses move by up to 6%.", "Held at HSEsol's lattice and not its own, and with its atoms relaxed, r²SCAN gives a bulk modulus of 220 GPa and a shear modulus of 80.7 GPa."], "on_the_method": {"caveats": ["With 432 k-points on the coarse mesh in place of 243, the bulk and shear moduli are 206 and 78.0 GPa, and single strains' stiffnesses move by up to 6%."]}}, "run_times": {"this_calculation": ["r²SCAN relaxation in a fixed cell for the elastic constants, 5 runs (6 atoms, 19×19×19 k-mesh): from 26 s (4 steps) to 86 s (5 steps) on 16 vCPUs (AMD EPYC), summing to 5.0 min.", "HSEsol relaxation in a fixed cell for the elastic constants, 4 runs (6 atoms, 243 k-points): from 63 s to 2.7 min (both of those: 5 steps) on 16 vCPUs (AMD EPYC), summing to 6.3 min.", "r²SCAN single point for the elastic constants, 8 runs (6 atoms): from 5 s (243 k-points) to 7 s (432 k-points) on 4 vCPUs, summing to 49 s.", "r²SCAN single point for the elastic constants, 4 runs (6 atoms, 19×19×19 k-mesh): 10 to 32 s each on 16 vCPUs (AMD EPYC), summing to 82 s.", "HSEsol single point for the elastic constants, 4 runs (6 atoms, 432 k-points): 64 to 88 s each on 16 vCPUs, summing to 5.0 min.", "Together these used 4.8 vCPU-hours."]}}